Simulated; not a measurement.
{"formula": "BaPtSn4", "space_group": "Cmcm", "property": "relaxed structure and formation energy", "method": {"name": "r²SCAN", "program": "our DFT code", "known_error": "On alloys and other crystals with few anions or none in our tests, it missed measured formation enthalpies by 0.05 eV per atom and volumes by 1.5% on average. Its competing phases and elements may have used any of our builds. Put on one zero, their energies agreed within 0.13 meV per atom in nine of ten, but about one magnetic run in fifty ended in another state."}, "notes": ["A learned potential took the relaxation's first steps, and DFT finished it. No distortion of lower symmetry was looked for, except any that an order of spins or orbitals brings, so the crystal may be unstable against one.", "The values with spin–orbit coupling rest on a further run, with no atom moved. All the others leave it out. In our tests on six compounds, our DFT code and VASP differed by 0.01 eV per atom on average in the coupling's effect on the formation energy.", "The hull is built from a list of measured and predicted phases of these elements, in the same method. Most of those were relaxed by a learned potential and then loosely by DFT, which in a few left the potential's cell as it was.", "In our tests the cohesive energies of 22 transition metals missed by 0.4 eV per atom on average, and a compound carries its elements' errors in proportion.", "The states at the Fermi level are averaged over about 0.1 eV.", "A label such as Sn1 counts that element's sites, in the structure's order.", "The formation energy is relative to bcc Ba, fcc Pt and grey Sn.", "Our list of phases has no other structure of this formula, so none was compared.", "r²SCAN puts grey tin, the reference for Sn, about 0.1 eV per atom too far below white tin, the metal (against the real difference in Mehl et al., arXiv:2010.07168). So a metal's formation energy can be about 0.1 eV too high for each Sn atom, as our fit to measured intermetallics also finds, with a wide scatter. That changes its energy above the hull only where elemental Sn is a competing phase."], "values": {"formation_energy_eV_per_atom": -0.519, "energy_above_hull_meV_per_atom": 92, "cohesive_energy_eV_per_atom": 3.98, "band_gap_eV": 0.0, "states_at_fermi_level_per_eV_per_atom": 0.46, "unenhanced_sommerfeld_coefficient_mJ_per_K2_per_mol_of_atoms": 1.1, "density_g_per_cm3": 8.35, "volume_Å3_per_atom": 26.77, "magnetic_order": "none", "formation_energy_with_spin_orbit_eV_per_atom": -0.508, "band_gap_with_spin_orbit_eV": 0.0, "states_at_fermi_level_with_spin_orbit_per_eV_per_atom": 0.45, "dimensions_of_bonding": 3, "is_polar": false, "nearest_neighbours_Å": {"Pt–Sn": 2.68, "Sn–Sn": 3.09, "Ba–Sn": 3.45}, "neighbours": {"Ba": "13 Sn at 3.45 to 3.91 Å", "Pt": "7 Sn (1 at 2.68, 4 at 2.82 and 2 at 2.83 Å)", "Sn1": "8 Sn (4 at 3.23, 2 at 3.57 and 2 at 3.70 Å) and 4 Ba at 3.69 Å", "Sn2": "1 Pt at 2.68 Å, 8 Sn (4 at 3.23 and 4 at 3.61 Å) and 3 Ba (1 at 3.45 and 2 at 3.82 Å) [distorted cuboctahedron]", "Sn3": "3 Pt (2 at 2.82 and 1 at 2.83 Å), 6 Sn at 3.09 to 3.61 Å and 3 Ba (2 at 3.45 and 1 at 3.91 Å)"}, "shortest_distances_of_other_pairs_Å": {"Ba–Pt": 3.96}, "lowest_mixture_of_other_formulas": [{"formula": "BaPtSn3", "space_group": "I4mm", "share_of_atoms": 0.833, "formation_energy_eV_per_atom": -0.734, "structure_is_from": "the Materials Project"}, {"formula": "Sn", "share_of_atoms": 0.167}], "energy_above_that_mixture_meV_per_atom": 92}, "structure": {"cell": {"a": 4.643, "b": 18.679, "c": 7.409}, "sites": [["Ba", "4c", 0, 0.383, 0.25], ["Pt", "4c", 0, 0.7113, 0.25], ["Sn", "4a", 0, 0, 0], ["Sn", "4c", 0, 0.5677, 0.25], ["Sn", "8f", 0, 0.1906, 0.0411]], "relaxed_in": "r²SCAN", "before_relaxation": {"source": "a calculated one from the Alexandria database", "space_group": "Cmcm", "cell": {"a": 4.672, "b": 18.69, "c": 7.5}, "sites": [["Ba", "4c", 0, 0.3829, 0.25], ["Pt", "4c", 0, 0.7147, 0.25], ["Sn", "4a", 0, 0, 0], ["Sn", "4c", 0, 0.5694, 0.25], ["Sn", "8f", 0, 0.1892, 0.0422]]}}, "notes_on_the_results": {"notes": ["No lower state came from starting with parallel or opposed spins."]}, "run_times": {"relaxation_and_ground_state": ["The learned potential PET-MAD, first guess at the structure, which DFT may not use (12 atoms): 11 s on 4 vCPUs (AMD EPYC).", "Our DFT code, r²SCAN single point, 3 runs (12 atoms): from 12 s (36 k-points, spin-polarised) to 17 s (144 k-points, light settings) on 4 vCPUs (AMD EPYC), summing to 43 s.", "Our DFT code, r²SCAN single point, 8 runs: from 9 s (12 atoms, 135 k-points, spin-polarised, light settings) to 40 s (24 atoms, 72 k-points, spin-polarised, light settings) on 16 vCPUs (AMD EPYC), summing to 2.6 min.", "Our DFT code, r²SCAN relaxation, 2 runs (12 atoms, 5 steps): 12 s (120 k-points) and 26 s (360 k-points) on 16 vCPUs (AMD EPYC).", "Our DFT code, r²SCAN single point with band energies (12 atoms, 162 k-points, bands at 152 k-points): 24 s on 16 vCPUs (AMD EPYC).", "Our DFT code, r²SCAN single point with density of states (12 atoms, 80 k-points, 640-point k-mesh for the density of states): 16 s on 16 vCPUs (AMD EPYC).", "Our DFT code, r²SCAN+SOC single point with density of states (12 atoms, 80 k-points, 640-point k-mesh for the density of states): 62 s on 16 vCPUs (Intel Xeon).", "Together these used 82 vCPU-minutes."]}}